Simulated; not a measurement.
{"formula": "NiSeO4", "space_group": "C2/c", "property": "band gap", "method": {"name": "HSE06, without phonons or spin–orbit coupling", "program": "dft", "known_error": "In our tests on 44 magnetic insulators of 3d metals, HSE06 missed the measured gap, mostly an edge of absorption, by 0.7 eV on average, and was usually too wide."}, "notes": ["HSE06's band edges were sought on its k-mesh, at points where the ground state's bands lie at or near their edges, and where its own levels pointed to a narrower gap. So a place that symmetry doesn't fix is usually taken from those bands, and is only rough.", "Excitations within a partly filled d shell can absorb light far below this gap.", "Coordinates of k are in the reciprocal axes of the conventional cell.", "The remaining notes are on the crystal's structure and ground state.", "r²SCAN+U can choose the wrong magnetic order, or give one to a crystal that really has none."], "values": {"band_gap_eV": 4.1, "gap_type": "indirect", "valence_top_at": "near k = (0.2, 0.57, −0.03)", "conduction_bottom_at": "Γ", "least_direct_gap_eV": 4.22, "least_direct_gap_at": "zone-boundary point k = (1, 0, 0)", "sizes_of_the_largest_moments_within_atomic_spheres_μB": {"Ni": 1.71}}, "structure": {"cell": {"a": 8.022, "b": 5.634, "c": 7.42, "beta": 96.61}, "sites": [["Ni", "4c", 0.25, 0.25, 0], ["Se", "4e", 0, 0.0965, 0.25], ["O", "8f", 0.0176, 0.2597, 0.0689], ["O", "8f", 0.1766, 0.0581, 0.7793]], "relaxed_in": "r²SCAN+U (U = 2.4 eV on Ni)", "starting_structure": "a calculated one from the Alexandria database"}, "ground_state": {"method": "r²SCAN+U", "program": "dft", "energy_above_hull_meV_per_atom": 124, "band_gap_eV": 2.89, "magnetic_order": "antiferromagnetic"}, "notes_on_the_results": {"notes": ["The remaining notes are on the crystal's structure and ground state.", "The crystal lies 124 meV per atom above another structure of this formula, a measured one (COD 1537319) in space group Cmcm."]}, "run_times": {"this_property": ["HSE06 single point with band energies (12 atoms, 48 k-points, bands at 7 k-points, spin-polarised): 40 s on 16 vCPUs (AMD EPYC)."]}}